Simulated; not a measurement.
{"material": "A free film of θ (C2/m) Al2O3 with (001) faces, 6 layers of cations thick, at +2% biaxial strain, bare", "series": ["A free film of θ (C2/m) Al2O3 with (001) faces, 6 layers of cations thick, bare. What changes is the strain."], "method": "Plane-wave PAW DFT in VASP 6.6.1, with static nuclei and a 600 eV cutoff, on a neutral periodic film of Al12O18 with 14 Å of vacuum and a dipole correction. It was cut from the crystal's r²SCAN+rVV10 structure (indexed on a cell of 11.771, 2.904 and 5.610 Å at 90.0°, 104.0° and 90.0°), with a face of 2.962 × 6.183 Å at 76.1°. Energies are on a 4×2 k-mesh that is shifted off Γ. Levels are on a 4×2 one with Γ, which can miss a band's edge, and so are HSE06's energies, as differences from r²SCAN+rVV10's. One-shot HSE06 is HSE06's energy and levels on r²SCAN+rVV10's orbitals, without self-consistency. There is no vibrational energy, substrate or electrode. The learned potential PET-MAD, with an electrostatic term of ours, relaxed 385 arrangements of a face on 2 cuts of the crystal, with the inside held, and then 26 whole films. It also relaxed 16 starts made from the forms that like films take at another thickness or strain, in a smaller cell or in a like compound. With steps from PET-MAD, r²SCAN+rVV10 relaxed 5 structures, and this is the lowest that keeps the phase. The others ended +0.55, +1.96, +1.96 and +1.97 eV from it. No larger cell was searched, and no other phase unless this film or a like one fell into it. Every atom was free, with no symmetry. The other functionals' values are single points on that structure and on its crystal's. By our own marks, a film keeps its phase if at most a twentieth of its middle layers' bonds break, as few are new, and as vectors they lie within 0.35 Å of the crystal's on average. A bond that moves by over 1.2 Å counts as broken.", "known_errors": ["r²SCAN+rVV10's bare surface energies, as means over Wulff shapes, against 17 measured on oxides, nearly all by calorimetry on powders: 28% off on average (our mark is 25%), and 7 are too large in size; the changes between them are 79% off (mark 50%), and 37 of 49 go the right way. This missed our marks. The measurements disagree too: monoclinic ZrO2 has 3.45 J/m² by its heat of solution (Radha et al., 2009), and 1.93 by that of adsorbing water (Drazin and Castro, 2015).", "r²SCAN+rVV10's shifts of the outer atoms, against 18 from diffraction on TiO2, Al2O3, MgO and ZnO: 64% off on average (our mark is 40%), and 12 are too large in size; 16 of 18 have the right sign. This missed our marks.", "The crystals' ionisation energies in HSE06, one-shot or self-consistent, against 9 from photoemission on oxides and GaN: 7% off on average (our mark is 10%), and 3 are too large in size; the changes between them are 71% off (mark 50%), and 24 of 27 go the right way. This missed our marks.", "A search with twice the effort, from another seed, found a lower form, by over 0.02 J/m², in 0 of 40 bare films that keep their phase. The largest gain was 0.00 J/m², or 0% of their mean surface energy.", "The records give the forms so found, but a film with no such start may have missed as much.", "In PBEsol, Quantum ESPRESSO's energies for each area differ from VASP's by 1.1% on average, in 82 of our bare films.", "On average over the 27 of our bare Al2O3 films that had both, one-shot HSE06 differs from self-consistent HSE06 by 0.2% in the energy for each area, +0.06 eV (+0.8%) in the ionisation energy and -0.01 eV (-0.2%) in the gap."], "thickness_at_the_crystal's_density_nm": 1.62, "r²SCAN+rVV10_phase": "Of the 28 bonds that its middle has as cut, it has broken 0, and it has made 0 new. As vectors they lie 0.05 Å from the crystal's. The coordination there is 4.9. So it keeps its phase.", "energies": {"about": "The film's energy over that of its crystal under the same strain, for the area of its two faces, so it's their mean.", "surface_energy_J_per_m2": {"r²SCAN+rVV10": 1.854, "r²SCAN": 1.648, "PBEsol": 1.611, "LDA": 1.797, "one-shot HSE06": 1.509, "HSE06": 1.506, "spread_as_percent_of_the_main_value": 19}, "the_compound's_usual_phase": "α (corundum, R-3c)", "the_film's_energy_over_that_phase's_crystal_meV_per_cation": {"r²SCAN+rVV10": 445.0, "r²SCAN": 379.6, "PBEsol": 403.3, "LDA": 490.8, "one-shot HSE06": 344.0, "HSE06": 343.1}, "its_own_crystal's_part_of_that_meV_per_cation": {"r²SCAN+rVV10": 102.0, "r²SCAN": 74.9, "PBEsol": 105.3, "LDA": 158.3, "one-shot HSE06": 64.9, "HSE06": 64.6}}, "r²SCAN+rVV10_stress": {"about": "The film's stress beyond its crystal's, as the mean of its two faces. It's positive where a face would shrink, and x is along the cell's first axis.", "surface_stress_N_per_m": {"xx": -5.37, "yy": 3.92, "xy": -0.01}, "the_crystal's_own_GPa": {"xx": 10.1, "yy": 6.97, "xy": 0.0}}, "levels_eV": {"the_top's_vacuum_over_the_bottom's": {"r²SCAN+rVV10": 0.0, "r²SCAN": 0.0, "PBEsol": 0.0, "LDA": 0.0, "HSE06": 0.0}, "about_the_edges": "Against the vacuum beside each face. The film's own edges are its last filled and first empty levels, wherever in the film they lie. The crystal's edges are those of the bulk, placed by the mean potential at the middle layers' cations, so they leave out surface states and confinement.", "the_film's_own_edges": {"r²SCAN+rVV10": {"top": {"ionisation_energy": 6.75, "electron_affinity": 3.27}, "bottom": {"ionisation_energy": 6.75, "electron_affinity": 3.27}, "gap": 3.49}, "one-shot HSE06": {"top": {"ionisation_energy": 7.6, "electron_affinity": 3.11}, "bottom": {"ionisation_energy": 7.61, "electron_affinity": 3.11}, "gap": 4.49}, "HSE06": {"top": {"ionisation_energy": 7.54, "electron_affinity": 3.02}, "bottom": {"ionisation_energy": 7.54, "electron_affinity": 3.02}, "gap": 4.52}}, "the_crystal's_edges": {"r²SCAN+rVV10": {"top": {"ionisation_energy": 8.3, "electron_affinity": 3.01}, "bottom": {"ionisation_energy": 8.3, "electron_affinity": 3.01}, "gap": 5.29}, "one-shot HSE06": {"top": {"ionisation_energy": 9.15, "electron_affinity": 2.85}, "bottom": {"ionisation_energy": 9.15, "electron_affinity": 2.85}, "gap": 6.3}, "HSE06": {"top": {"ionisation_energy": 9.09, "electron_affinity": 2.75}, "bottom": {"ionisation_energy": 9.09, "electron_affinity": 2.75}, "gap": 6.34}}}, "r²SCAN+rVV10_structure": {"about": "Coordinations are Hoppe's effective ones, with their weighted bond lengths. An anion's charge is Bader's, with its hydrogens'. A face's anions are those down to 1.2 Å under its outer layer of cations.", "space_group_within_0.05_A": "C2/m", "its_cut_leaves_two_like_faces": true, "the_crystal": {"coordination": 4.9, "bond_A": 1.866, "bader_charge_e": 2.5, "anions": ["4 O on 3 cations at 1.82 Å, -1.66 e", "2 O on 4 cations at 1.95 Å, -1.68 e"]}, "layers_of_cations_from_the_top": {"coordination": [3.9, 4.8, 4.9, 4.9, 4.8, 3.9], "bond_A": [1.79, 1.851, 1.868, 1.868, 1.851, 1.79], "bader_charge_e": [2.49, 2.5, 2.5, 2.5, 2.5, 2.49]}, "spacings_between_them_A": [2.816, 2.542, 2.819, 2.542, 2.816], "their_changes_from_the_crystal's_percent": [-0.3, -1.0, -0.2, -1.0, -0.3], "each_face's_anions_and_any_foreign_ones_inside": {"top": ["1 O on 2 cations at 1.72 Å, -1.61 e", "2 O on 3 cations at 1.81 Å, -1.68 e"], "bottom": ["1 O on 2 cations at 1.72 Å, -1.61 e", "2 O on 3 cations at 1.81 Å, -1.68 e"]}, "cell_A": [[2.962, 0.0, 0.0], [1.481, 6.003, 0.0], [0.0, 0.0, 29.1]], "fractional_positions": {"O": "0.9620 0.0780 0.7587; 0.6786 0.6446 0.7433; 0.3357 0.3306 0.6995; 0.0648 0.8721 0.6695; 0.7314 0.5390 0.6340; 0.4252 0.1507 0.6057; 0.0898 0.8208 0.5804; 0.7817 0.4365 0.5477; 0.4613 0.0775 0.5195; 0.1665 0.6666 0.4805; 0.8460 0.3076 0.4523; 0.5379 0.9233 0.4196; 0.2026 0.5934 0.3943; 0.8965 0.2050 0.3660; 0.5630 0.8720 0.3305; 0.2922 0.4134 0.3005; 0.9492 0.0994 0.2567; 0.6659 0.6660 0.2413", "Al": "0.8340 0.3340 0.7329; 0.0902 0.8214 0.7322; 0.3053 0.3911 0.6414; 0.5767 0.8483 0.6301; 0.9393 0.1216 0.5579; 0.2019 0.5961 0.5390; 0.4259 0.1480 0.4610; 0.6884 0.6225 0.4421; 0.0512 0.8958 0.3699; 0.3225 0.3530 0.3586; 0.5376 0.9226 0.2678; 0.7939 0.4100 0.2671"}}, "notes_on_the_results": {"doubts": ["It lies on another cut of the crystal than the one that breaks the fewest bonds, on which it ended higher or left its phase. Like films may lie on either cut, and a difference between them can be mainly due to that."]}, "run_times": ["a crystal's r²SCAN+rVV10 relaxation in VASP, with steps from PET-MAD, 2 runs (10 atoms): 394 to 401 s each on 16 vCPUs (Intel Xeon).", "a search of the faces with the learned potential PET-MAD, 3 runs (30 atoms): 71 to 291 s each on 16 vCPUs (AMD EPYC).", "a film's r²SCAN+rVV10 relaxation in VASP, with steps from PET-MAD, 5 runs (30 atoms): 224 to 780 s each on 16 vCPUs (AMD EPYC, Intel Xeon).", "relaxations with the learned potential PET-MAD, 4 runs (30 atoms): 12 to 30 s each on 8 vCPUs (AMD EPYC, Intel Xeon).", "a film's single points in VASP, in r²SCAN+rVV10, r²SCAN, PBEsol and the LDA, with Bader's charges by critic2 (30 atoms): 261 s on 16 vCPUs (AMD EPYC).", "a film's one-shot HSE06 single point in VASP, after one in r²SCAN+rVV10 (30 atoms): 126 s on 16 vCPUs (AMD EPYC).", "a film's HSE06 single point in VASP, after one in r²SCAN+rVV10 (30 atoms): 535 s on 32 vCPUs (AMD EPYC).", "a crystal's single points in VASP, in r²SCAN+rVV10, r²SCAN, PBEsol and the LDA, with Bader's charges by critic2, 3 runs (10 atoms): 143 to 185 s each on 8 vCPUs (AMD EPYC, Intel Xeon).", "a crystal's one-shot HSE06 single point in VASP, after one in r²SCAN+rVV10, 4 runs (10 atoms): 70 to 212 s each on 8 vCPUs (AMD EPYC, Intel Xeon).", "a crystal's HSE06 single point in VASP, after one in r²SCAN+rVV10, 2 runs (10 atoms): 370 to 419 s each on 16 vCPUs (AMD EPYC).", "a crystal's single points in VASP, in r²SCAN+rVV10, r²SCAN, PBEsol and the LDA, with Bader's charges by critic2 (10 atoms): 132 s on 16 vCPUs (AMD EPYC).", "a crystal's HSE06 single point in VASP, after one in r²SCAN+rVV10, 2 runs (10 atoms): 512 to 780 s each on 32 vCPUs (AMD EPYC).", "a crystal's r²SCAN+rVV10 relaxation in VASP, with steps from PET-MAD (10 atoms): 409 s on 8 vCPUs (AMD EPYC)."]}